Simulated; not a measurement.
{"formula": "Rb4Sb2S5", "space_group": "Cm", "property": "Bader charges", "method": {"name": "r²SCAN+rVV10, with Bader's analysis of the density", "program": "our DFT code", "known_error": "In our tests on over 100 crystals, our DFT code's and VASP's mean charges of an element differed by 0.01 e in the median, and by about 0.3 e at most, in perchlorates, where our DFT code's match a calculation with all the electrons."}, "notes": ["Sites are numbered by element in the order of the structure's list, and are given only where an element's atoms differ by 0.05 e or more.", "A Bader charge is not an oxidation state: in a salt it's usually smaller, and in an alloy it also counts how the atoms share the space.", "Our own script averages the atoms' charges, and gives any maximum of the density on a bond between two like atoms of a non-metal or metalloid to those atoms.", "The values leave out spin–orbit coupling.", "The remaining notes are on the crystal's structure and ground state.", "The gap in r²SCAN+rVV10 is typically 20 to 30% too narrow, by our tests."], "structure": {"cell": {"a": 10.532, "b": 7.873, "c": 9.321, "beta": 106.07}, "sites": [["Rb", "2a", 0, 0, 0], ["Rb", "2a", 0.0899, 0, 0.5695], ["Rb", "2a", 0.3407, 0, 0.3554], ["Rb", "2a", 0.6614, 0, 0.6332], ["Sb", "2a", 0.4264, 0, 0.8785], ["Sb", "2a", 0.7122, 0, 0.2592], ["S", "2a", 0.6732, 0, 0.9842], ["S", "4b", 0.0782, 0.2651, 0.2904], ["S", "4b", 0.4069, 0.2281, 0.7034]], "relaxed_in": "r²SCAN+rVV10", "starting_structure": "a calculated one from the Alexandria database"}, "values": {"mean_charges_e": {"Rb": 0.82, "Sb": 1.08, "S": -1.08}, "charges_of_unlike_sites_e": {"S1": -0.95, "S2": -1.11, "S3": -1.12}, "mean_basin_volumes_Å3": {"Rb": 28.4, "Sb": 32.2, "S": 37.0}}, "ground_state": {"method": "r²SCAN+rVV10", "program": "our DFT code", "energy_above_hull_meV_per_atom": 31, "magnetic_order": "none"}, "notes_on_the_results": {"notes": ["The basins leave out 2% of the cell, where the density is under 0.001 electrons per bohr³."]}, "run_times": {"this_property": ["Our DFT code, r²SCAN+rVV10 single point with Bader charges (11 atoms, 128 k-points): 10 s on 16 vCPUs (AMD EPYC)."]}}